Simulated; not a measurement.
{"formula": "C8H8Cu2Mo4N4O13", "space_group": "P-1", "property": "refractive index and optical absorption", "method": {"name": "r²SCAN+rVV10 by independent particles, moved to HSE06's gap, without excitons, local fields, phonons or spin–orbit coupling", "program": "dft", "known_error": "In our tests on 54 crystals with direct gaps over 1.2 eV, it missed the refractive index measured below the gap by 3% on average, while Abbe numbers were about a quarter too high, and absorption near the edge was often only half the measured."}, "notes": ["The onsets share the error of HSE06's gap. In our tests on nine compounds of Cu with an early transition metal, HSE06 was usually too wide, by 0.3 eV on average, and in two such oxides of Ag it was within 0.25.", "Coordinates of k are in the reciprocal axes of the conventional cell.", "The remaining notes are on the crystal's structure and ground state.", "r²SCAN binds monovalent Cu in oxides too weakly against divalent Cu and the metal, by about 0.1 eV for each Cu atom in our test against measurement. So it makes Cu₂O unstable against CuO and Cu, though the real one is stable.", "r²SCAN+rVV10 puts Cu's and Ag's filled d levels too high, so such a compound's gap is typically 0.8 to 1.5 eV too narrow, and can close."], "caution": "Some of these results are doubtful; see the notes after them.", "values": {"refractive_index_at_long_wavelengths": 2.16, "electronic_permittivity": 4.66, "refractive_index_at_589_nm": 2.37, "refractive_index_at_589_nm_by_polarisation": {"at 28° from a": 2.15, "at 59° from c": 2.32, "at 38° from c": 2.63}, "birefringence_at_long_wavelengths": 0.295, "birefringence_at_589_nm": 0.477, "abbe_number": null, "onset_of_direct_absorption_at_1_per_μm_eV": 1.99, "onset_above_band_gap_eV": 0.13, "onset_of_direct_absorption_at_10_per_μm_eV": 2.51, "direct_absorption_at_589_nm_per_μm": 2.4, "efficiency_of_an_ideal_solar_cell_0.5_μm_thick_by_direct_absorption_percent": 20.7}, "structure": {"cell": {"a": 9.705, "b": 9.683, "c": 10.557, "alpha": 89.72, "beta": 73.56, "gamma": 72.4}, "sites": [["Cu", "2i", 0.0114, 0.2259, 0.422], ["Cu", "2i", 0.0776, 0.029, 0.6434], ["Mo", "2i", 0.096, 0.1925, 0.9433], ["Mo", "2i", 0.0968, 0.4542, 0.7159], ["Mo", "2i", 0.1865, 0.4608, 0.0199], ["Mo", "2i", 0.2085, 0.7232, 0.7965], ["C", "2i", 0.2332, 0.8149, 0.2035], ["C", "2i", 0.2594, 0.6056, 0.3685], ["C", "2i", 0.3314, 0.0996, 0.2823], ["C", "2i", 0.362, 0.6936, 0.1653], ["C", "2i", 0.3742, 0.5843, 0.2496], ["C", "2i", 0.3826, 0.908, 0.4591], ["C", "2i", 0.4772, 0.0032, 0.2574], ["C", "2i", 0.4965, 0.0962, 0.6515], ["O", "2i", 0.0018, 0.6103, 0.9161], ["O", "2i", 0.021, 0.4175, 0.3544], ["O", "2i", 0.058, 0.6119, 0.1578], ["O", "2i", 0.0928, 0.8248, 0.7017], ["O", "2i", 0.0923, 0.8301, 0.9638], ["O", "2i", 0.1367, 0.0919, 0.7945], ["O", "2i", 0.1863, 0.3097, 0.6004], ["O", "2i", 0.2157, 0.0914, 0.0233], ["O", "2i", 0.2086, 0.3314, 0.8692], ["O", "2i", 0.2485, 0.5443, 0.6969], ["O", "2i", 0.289, 0.5693, 0.926], ["O", "2i", 0.308, 0.3529, 0.0939], ["O", "2i", 0.3713, 0.7656, 0.7453], ["N", "2i", 0.1258, 0.8302, 0.3186], ["N", "2i", 0.1407, 0.7259, 0.4031], ["N", "2i", 0.2191, 0.0979, 0.3888], ["N", "2i", 0.2446, 0.0022, 0.4788], ["H", "2i", 0.2128, 0.9036, 0.1411], ["H", "2i", 0.261, 0.5251, 0.4401], ["H", "2i", 0.3013, 0.1811, 0.2159], ["H", "2i", 0.3948, 0.8358, 0.5369], ["H", "2i", 0.3863, 0.1741, 0.6622], ["H", "2i", 0.4468, 0.6862, 0.0711], ["H", "2i", 0.4351, 0.9916, 0.8308], ["H", "2i", 0.4682, 0.4847, 0.2256]], "relaxed_in": "r²SCAN+rVV10", "starting_structure": "a measured one from the Crystallography Open Database"}, "ground_state": {"method": "r²SCAN+rVV10", "program": "dft", "energy_above_hull_meV_per_atom": 213, "magnetic_order": "none"}, "notes_on_the_results": {"notes": ["Every transition is moved up by 0.94 eV, which makes the least direct gap 1.86 eV, as in HSE06. That is also its band gap.", "The transition across r²SCAN+rVV10's least direct gap, at the zone-boundary point k = (0.5, 0.5, 0), is forbidden or nearly so: its Kane energy 2|p|²/m is under 0.01 eV. No transition at that point up to 3.0 eV higher has a mean Kane energy of 1 eV.", "Some polarisation reaches 1 per μm at 1.98 eV, and at 2.53 eV all of them do, a spread of 0.55 eV. The first polarisation lies at 30° from b and the last at 42° from a, 76° apart. In between, the strongest absorption falls back to 1.8 per μm, at 2.18 eV.", "Up to 9 eV, the mean ε₂, smoothed by 0.1 eV, has peaks of 3.1 at 3.1 eV and 6.1 at 6.4 eV.", "Light of 589 nm lies above the direct gap, so the index there is the real part of a complex one, which we haven't tested and which can change fast with the wavelength. The mean index rises by 0.1637 from 656 to 486 nm, for an Abbe number of 8.4, which doesn't count, since the crystal absorbs at or near those wavelengths.", "Sunlight (AM1.5G) offers 18.0 mA/cm² above the band gap of 1.86 eV, of which a film 500 nm thick on a mirror, with no reflection at its front, absorbs 14.5. With only the radiative loss of a perfect absorber with that gap, a film's efficiency would be 20.7%. That is as uncertain as the absorption near the edge.", "The shift exceeds the gap that it corrects, so the strength of the absorption near the edge is uncertain. Local fields would lower the index and the absorption most for light polarised perpendicular to its layers. In our tests on four layered semiconductors, that index less the one within the layers was 0.2 to 0.6 too high, so a large birefringence may be half the real one, and a small one many times too small or of the wrong sign."]}, "run_times": {"this_property": ["HSE06 single point with band energies (78 atoms, 8 k-points, bands at 5 k-points): 65 s on 32 vCPUs (Intel Xeon).", "r²SCAN+rVV10 single point with independent-particle optics (78 atoms, 45 k-points, 478 bands, k·p interpolation between the k-points): 8.0 min on 16 vCPUs (Intel Xeon).", "r²SCAN+rVV10 single point with independent-particle optics (78 atoms, 45 k-points, 1 k-point for the optics, 135 empty bands): 3.5 min on 16 vCPUs (Intel Xeon).", "Together these used 3.7 vCPU-hours."]}}